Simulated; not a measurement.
{"formula": "TlAtCl4", "space_group": "Fddd", "property": "band gap", "method": {"name": "HSE06, without phonons or spin–orbit coupling, but for the values that name the coupling", "program": "dft", "known_error": "In our tests on 150 semiconductors to which it gave 1 to 4 eV, HSE06 missed the measured gap by 0.3 eV on average, and was up to about 1 eV too narrow in ionic ones."}, "notes": ["HSE06's band edges were sought on its k-mesh, at points where the ground state's bands lie at or near their edges, and where its own levels pointed to a narrower gap. So a place that symmetry doesn't fix is usually taken from those bands, and is only rough.", "The change that spin–orbit coupling makes to the gap is from HSE06 made self-consistent with it.", "In our tests on five halides of Tl or Pb, HSE06's gap with the coupling was 0.4 to 1.0 eV narrower than the measured one.", "Coordinates of k are in the reciprocal axes of the conventional cell.", "The remaining notes are on the crystal's structure and ground state.", "Nearly all the compounds of At from which the hull is built are copies of like elements' compounds, so a missing competing phase is likelier than usual.", "Spin–orbit coupling, left out unless a result names it, is strong in At. In our r²SCAN tests it raised four astatides' formation energies by 0.2 eV per At atom, lowered KAtF₄'s by as much, and narrowed the astatides' gaps by up to 0.9 eV."], "values": {"band_gap_eV": 2.62, "gap_type": "indirect", "valence_top_at": "near k = (0, 0.38, 0)", "conduction_bottom_at": "near k = (0.04, 0.24, 1)", "least_direct_gap_eV": 2.86, "least_direct_gap_at": "Γ", "band_gap_with_spin_orbit_eV": 2.78, "least_direct_gap_with_spin_orbit_eV": 3.22}, "structure": {"origin_choice": 2, "cell": {"a": 9.023, "b": 12.372, "c": 14.005}, "sites": [["Tl", "8a", 0.125, 0.125, 0.125], ["At", "8b", 0.125, 0.125, 0.625], ["Cl", "32h", 0.0769, 0.3598, 0.0057]], "relaxed_in": "r²SCAN+rVV10", "starting_structure": "a guess, made by putting other elements into another crystal's structure, with its cell estimated from like compounds, by learned potentials and a fit to DFT's volumes"}, "ground_state": {"method": "r²SCAN+rVV10", "program": "dft", "energy_above_hull_meV_per_atom": 0, "band_gap_eV": 1.89, "band_gap_with_spin_orbit_eV": 2.02, "magnetic_order": "none"}, "run_times": {"this_property": ["HSE06 single point with band energies, 2 runs (12 atoms): 39 s (16 k-points, bands at 4 k-points) and 47 s (3×3×3 k-mesh, bands at 7 k-points) on 16 vCPUs (Intel Xeon).", "HSE06+SOC single point with band energies (12 atoms, 16 k-points, bands at 4 k-points): 4.9 min on 32 vCPUs (Intel Xeon).", "Together these used 3.0 vCPU-hours."]}}